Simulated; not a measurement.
{"formula": "K3Cr2P3S12", "space_group": "P2_1/c", "property": "relaxed structure and ground state", "method": {"name": "PBE0", "program": "dft", "in_general": "The crystal is relaxed with density functional theory in a plane-wave PAW code, using PBE0, a hybrid functional with a quarter of exact exchange, with spin. DFT starts from a learned potential's guess (PET-MAD or PET-OMat) where that lies near the starting structure, and from the starting structure too where the guess goes far. A few collinear magnetic orders are tried wherever a moment survives, and the relaxation keeps the starting symmetry unless such an order lowers it. All this is at 0 K, for perfectly ordered crystals, without zero-point energy, spin–orbit coupling, a Hubbard U or long-range dispersion forces. Here r²SCAN relaxes each crystal first and searches its magnetic orders. PBE0 then relaxes it again on a coarser k-mesh, and its energy is corrected to the usual mesh by the change that r²SCAN shows between the two. In HSE06, where we tested it, that leaves an error of about 2 meV per atom in an insulator, and up to 20 in a metal. Where both functionals give a crystal no moments and a gap of over 0.15 eV, and r²SCAN shows that the coarser mesh displaces its structure, that is corrected in the same way."}, "values": {"volume_Å3_per_atom": 28.53, "density_g_per_cm3": 2.03, "formation_energy_eV_per_atom": -0.885, "band_gap_eV": 3.84, "least_direct_gap_eV": 3.84, "magnetic_order": "antiferromagnetic", "net_spin_moment_μB_per_formula_unit": 0.0, "largest_atomic_spin_moment_μB": 2.81}, "structure": {"cell": {"a": 10.023, "b": 12.757, "c": 19.471, "beta": 113.56}, "sites": [["K", "4e", 0.2223, 0.1099, 0.2161], ["K", "4e", 0.267, 0.0617, 0.541], ["K", "4e", 0.2991, 0.0855, 0.8637], ["Cr", "4e", 0.2356, 0.7424, 0.7981], ["Cr", "4e", 0.2274, 0.7274, 0.6103], ["P", "4e", 0.0216, 0.1774, 0.3481], ["P", "4e", 0.2379, 0.7356, 0.4552], ["P", "4e", 0.4821, 0.6485, 0.7565], ["S", "4e", 0.0696, 0.6714, 0.6749], ["S", "4e", 0.0613, 0.6262, 0.0779], ["S", "4e", 0.0777, 0.6086, 0.2547], ["S", "4e", 0.1143, 0.6683, 0.8703], ["S", "4e", 0.1169, 0.6391, 0.491], ["S", "4e", 0.2365, 0.1739, 0.3868], ["S", "4e", 0.3026, 0.1477, 0.7025], ["S", "4e", 0.3672, 0.6618, 0.4112], ["S", "4e", 0.3858, 0.5773, 0.6539], ["S", "4e", 0.3647, 0.6874, 0.0512], ["S", "4e", 0.3892, 0.7014, 0.2331], ["S", "4e", 0.3961, 0.5915, 0.8282]], "relaxed_in": "PBE0", "starting_structure": "a measured one from the Crystallography Open Database", "before_relaxation": {"space_group": "P2_1/c", "cell": {"a": 9.733, "b": 12.061, "c": 19.311, "beta": 112.65}, "sites": [["K", "4e", 0.2, 0.1284, 0.203], ["K", "4e", 0.279, 0.0841, 0.551], ["K", "4e", 0.29, 0.1001, 0.886], ["Cr", "4e", 0.218, 0.7272, 0.781], ["Cr", "4e", 0.2227, 0.7207, 0.6046], ["P", "4e", 0.027, 0.1618, 0.354], ["P", "4e", 0.244, 0.7408, 0.462], ["P", "4e", 0.487, 0.6349, 0.746], ["S", "4e", 0.064, 0.6675, 0.665], ["S", "4e", 0.071, 0.628, 0.067], ["S", "4e", 0.091, 0.607, 0.253], ["S", "4e", 0.103, 0.668, 0.876], ["S", "4e", 0.115, 0.609, 0.474], ["S", "4e", 0.247, 0.1703, 0.387], ["S", "4e", 0.286, 0.123, 0.722], ["S", "4e", 0.358, 0.684, 0.399], ["S", "4e", 0.381, 0.56, 0.64], ["S", "4e", 0.383, 0.679, 0.062], ["S", "4e", 0.395, 0.703, 0.233], ["S", "4e", 0.411, 0.582, 0.832]]}}, "measured": ["The calculation began from the structure of COD 1525826 (Coste et al., Journal of Solid State Chemistry 162, 195, 2001)."], "notes_on_the_results": {"notes": ["Relaxed K₃Cr₂P₃S₁₂: space group P2_1/c, 80 atoms in the primitive cell, 28.53 Å³ per atom, 2.03 g/cm³", "Neighbours: K1 has 7 S (5 at 3.23 to 3.38 and 2 at 3.80 to 3.86 Å) [2 more S at 4.12 to 4.20 Å]. K2 has 6 S at 3.21 to 3.42 Å. K3 has 6 S at 3.20 to 3.63 Å [1 more S at 4.25 Å]. Cr1 and Cr2 have 6 S at 2.38 to 2.49 Å [CrS₆ octahedron, angles 81 to 102°]. P1, P2 and P3 have 4 S at 1.98 to 2.10 Å. S1 has 1 P at 2.10 Å, 2 Cr at 2.48 and 2.49 Å and 2 K at 3.63 and 3.86 Å. S2, S3, S9 and S12 have 1 P at 2.04 to 2.05 Å, 1 Cr at 2.40 to 2.43 Å (P–S–Cr 88 to 90°) and 2 K at 3.28 to 3.43 Å. S4 and S5 have 1 P at 2.03 to 2.04 Å and 1 Cr at 2.39 to 2.42 Å (P–S–Cr 87°). S6 and S7 have 1 P at 1.98 Å and 3 K at 3.20 to 3.37 Å. S8 and S10 have 1 P at 2.04 to 2.05 Å, 1 Cr at 2.38 to 2.40 Å (P–S–Cr 87°) and 1 K at 3.28 to 3.31 Å. S11 has 1 P at 2.10 Å, 2 Cr at 2.46 Å and 1 K at 3.80 Å. The shortest Cr–Cr distance is 3.63 Å and K–P 3.87 Å.", "DFT ends in this structure both from the starting structure and from a learned potential's guess. Those two relaxations were in r²SCAN, from whose result PBE0 went on.", "Formation energy: −0.885 eV per atom, from bcc K (space group Im-3m), antiferromagnetic bcc Cr (space group Im-3m), black P (space group Cmce; measured enthalpies usually start from red P or else from white P, which lies higher) and orthorhombic S₈ (space group Fddd).", "Magnetism: antiferromagnetic, with no net moment. Spins are parallel out to 3.63 Å, and opposed in all of the Cr1–Cr2 pairs at 6.13 Å and in all of the Cr2–Cr2 pairs at 7.57 Å. The spins form (1 1 −1) layers 1.4 to 2.8 Å apart, two up and two down. The moments within atomic spheres, whose radii are about 0.4 of each atom's shortest bond and so grow with it, are Cr1 ±2.81, Cr2 ±2.80, S1 ±0.05, S11 ±0.05 μB. r²SCAN searched the magnetic orders from 34 collinear starts, and its best with opposed spins was then relaxed in PBE0, as were parallel spins. In PBE0 it lies 1.8 meV per Cr below them. In r²SCAN itself, the best order with opposed spins lies 2.9 meV per Cr below parallel spins.", "r²SCAN had relaxed the crystal to 27.28 Å³ per atom.", "Band gap (PBE0): 3.84 eV, direct, at Γ. On this structure r²SCAN's gap is 2.22 eV, and direct."]}, "run_times": {"this_calculation": ["The learned potential PET-OMat, first guess at the structure, which DFT may not use (80 atoms): 22 s on 4 vCPUs (AMD EPYC).", "r²SCAN single point, 43 runs (80 atoms): from 15 s (4 k-points, light settings) to 2.4 min (24 k-points, spin-polarised) on 16 vCPUs, summing to 31 min.", "r²SCAN relaxation, 2 runs (80 atoms, spin-polarised): 2.2 min (4 k-points, 6 steps) and 2.8 min (6 k-points, 7 steps) on 16 vCPUs (Intel Xeon).", "PBE0 single point, 2 runs (80 atoms, 2 k-points, spin-polarised): 1.8 min each on 32 vCPUs (AMD EPYC).", "PBEsol+U single point, 2 runs (80 atoms, 2 k-points, spin-polarised): 20 to 22 s each on 16 vCPUs.", "PBE0 single point, 2 runs (80 atoms, 2 k-points, spin-polarised): 15 to 23 min each on 32 vCPUs.", "PBE0 relaxation, 2 runs (80 atoms, 2 k-points, spin-polarised): 5.4 min (6 steps) and 7.2 min (7 steps) on 32 vCPUs (Intel Xeon).", "r²SCAN single point with band energies, 2 runs (80 atoms, 24 k-points, spin-polarised): 5.2 min (bands at 37 k-points) and 8.6 min (bands at 28 k-points) on 16 vCPUs (AMD EPYC).", "PBE0 single point with band energies (80 atoms, 2 k-points, bands at 1 k-point, spin-polarised): 2.6 min on 32 vCPUs (AMD EPYC).", "Together these used 44 vCPU-hours."]}}